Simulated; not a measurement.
{"formula": "KW3Cl9", "space_group": "P-31m", "property": "relaxed structure and formation energy", "method": {"name": "r²SCAN+U (U = 3 eV on W)", "program": "dft", "known_error": "On oxides and halides with a U in our tests, it missed measured formation enthalpies by 0.03 eV per atom and volumes by 1% on average. Its competing phases and elements may have used one too. Put on one zero, their energies agreed within 0.13 meV per atom in nine of ten, but about one magnetic run in fifty ended in another state."}, "notes": ["A learned potential took the relaxation's first steps, and DFT finished it. No distortion of lower symmetry was looked for, except any that an order of spins or orbitals brings, so the crystal may be unstable against one.", "The values with spin–orbit coupling rest on a further run, with no atom moved and the spins started along c. All the others leave it out.", "The hull is built from a list of measured and predicted phases of these elements, in the same method. Most of those were relaxed by a learned potential and then loosely by DFT, which in a few left the potential's cell as it was.", "The energies of the metals with a U, and of O₂, F₂ and Cl₂, each have a shift that is fitted to measured formation enthalpies.", "A label such as Cl1 counts that element's sites, in the structure's order.", "The formation energy is relative to bcc K, W's fitted energy and Cl₂'s fitted energy.", "The formation energy isn't corrected for spin–orbit coupling.", "The gap in r²SCAN+U may be too narrow, but a U on Mo or W can also open a gap in a crystal that is really a metal.", "The magnetic orders were compared without spin–orbit coupling, which is strong on W, and can change which is lowest.", "r²SCAN+U can choose the wrong magnetic order, or give one to a crystal that really has none."], "caution": "Some of these results are doubtful; see the notes after them.", "structure": {"cell": {"a": 9.466, "c": 8.687}, "sites": [["K", "2c", "1/3", "2/3", 0], ["W", "6k", 0.1908, 0, 0.3531], ["Cl", "6j", 0.2091, 0.7909, 0.5], ["Cl", "6k", 0.2091, 0, 0.8229], ["Cl", "6k", 0.4004, 0, 0.191]], "relaxed_in": "r²SCAN+U (U = 3 eV on W)", "before_relaxation": {"source": "a measured one from the Crystallography Open Database", "space_group": "P-31m", "cell": {"a": 9.322, "c": 8.453}, "sites": [["K", "2c", "1/3", "2/3", 0], ["W", "6k", 0.1799, 0, 0.3622], ["Cl", "6j", 0.2095, 0.7905, 0.5], ["Cl", "6k", 0.209, 0, 0.823], ["Cl", "6k", 0.3985, 0, 0.193]]}}, "values": {"formation_energy_eV_per_atom": -1.082, "energy_above_hull_meV_per_atom": 140, "band_gap_eV": 2.1, "gap_is_direct": false, "least_direct_gap_eV": 2.13, "density_g_per_cm3": 4.48, "volume_Å3_per_atom": 25.93, "magnetic_order": "antiferromagnetic", "kind_of_order_is_decided_in_this_method": true, "net_moment_μB_per_formula_unit": 0.0, "band_gap_with_spin_orbit_eV": 1.9, "dimensions_of_bonding": 3, "is_polar": false, "nearest_neighbours_Å": {"W–Cl": 2.43, "K–Cl": 3.33}, "neighbours": {"K": "6 Cl at 3.33 Å", "W": "5 Cl (3 at 2.43 and 2 at 2.44 Å) and 4 W at 3.13 Å [WCl₅ square pyramid]", "Cl1": "2 W at 2.43 Å (80° apart)", "Cl2": "2 W at 2.44 Å (80° apart)", "Cl3": "1 W at 2.43 Å and 2 K at 3.33 Å"}, "lowest_mixture_of_other_formulas": [{"formula": "WCl3", "space_group": "R-3", "share_of_atoms": 0.615, "formation_energy_eV_per_atom": -1.063}, {"formula": "K3W2Cl9", "space_group": "R3", "share_of_atoms": 0.359, "formation_energy_eV_per_atom": -1.58, "structure_is_from": "our own calculations"}, {"formula": "W", "share_of_atoms": 0.026}], "energy_above_that_mixture_meV_per_atom": 140}, "measured": ["Measured at an unlisted temperature: a = 9.322 Å and c = 8.453 Å (Tragl et al., Inorganic Chemistry, 2009; COD 4301937). The relaxed volume is 6.0% larger. In the measured cell, the relaxed fractional coordinates put every atom within 0.13 Å of its measured place. One W atom's 4 nearest W in the measured crystal lie at a mean of 2.89 Å, and in the relaxed one the same atoms lie at a mean of 3.13 Å. Either the calculation or the measurement may be at fault, since published coordinates are often much less sure than the cell.", "Measured: volume 24.47 Å³/atom (293 K, diffraction)."], "notes_on_the_results": {"notes": ["Its volume ends 6% larger than in the measured structure from which it began, which is beyond the usual error.", "Through its 5 Cl, W shares corners with 4 W (W–Cl–W 80°). That count leaves out K.", "An estimate puts this formula's other structure higher. It rests on a stored DFT result in the DFT code's r²SCAN+U.", "The lowest calculated mixture of competing phases rests on the fitted energy of W, with which that metal's compounds are usually off by 0.1 eV for each of its atoms, and seldom by over 0.3. Alloys and other metal-rich compounds of W are left out in r²SCAN+U, and one of them might lower the mixture.", "In its magnetic order, a distortion shifts atoms by up to 0.09 Å, which is averaged out in the structure that is given. Before that averaging, W has 5 Cl (1 at 2.42, 3 at 2.44 and 1 at 2.45 Å).", "Occupations of the d shells' natural orbitals, out of 1 for each spin, with U = 3 eV on W: W, majority 0.98, 0.90, 0.81, 0.41, 0.34 and minority 0.32, 0.30, 0.22, 0.15, 0.12.", "The electrons with a U may settle in several states, and this is the lowest that a search found in this cell.", "The band gap is indirect, from L to M. The least direct gap lies at L.", "A U works against bonds between atoms of Mo or W, and favours moments in their place: in our tests with r²SCAN, it removed the pairs of MoO₂'s measured structure, and took the real La₂Mo₂O₇ from 9 to 67 meV per atom above the hull. Here such atoms have moments and lie near enough to bond, so those moments, the structure and any gap may be false, and the crystal may seem more stable than it is."]}, "run_times": {"relaxation_and_ground_state": ["The learned potential PET-MAD, first guess at the structure, which DFT may not use (26 atoms): 18 s on 4 vCPUs (AMD EPYC).", "r²SCAN+U single point, 5 runs (26 atoms, spin-polarised): from 26 s (3×3×3 k-mesh) to 44 s (3×3×3 k-mesh, light settings) on 4 vCPUs (AMD EPYC), summing to 2.9 min.", "r²SCAN+U single point, 56 runs (spin-polarised): from 11 s (26 atoms, 16 k-points, light settings) to 97 s (52 atoms, 12 k-points, light settings) on 16 vCPUs (AMD EPYC), summing to 28 min.", "r²SCAN+U search for the lowest filling of the orbitals, 4 runs (26 atoms, spin-polarised, light settings): from 57 s (6 k-points) to 9.1 min (2×2×2 k-mesh) on 4 vCPUs (AMD EPYC), summing to 13 min.", "r²SCAN+U relaxation, 13 runs (spin-polarised): from 22 s (26 atoms, 64 k-points, 2 steps) to 4.0 min (26 atoms, 36 k-points, 19 steps) on 16 vCPUs (AMD EPYC), summing to 17 min.", "r²SCAN+U single point, 2 runs (26 atoms, light settings): 17 s (16 k-points) and 30 s (3×3×3 k-mesh) on 4 vCPUs (AMD EPYC).", "r²SCAN+U single point, 6 runs: from 42 s (26 atoms, 16 k-points, spin-polarised, light settings) to 5.4 min (26 atoms, 16 k-points, spin-polarised) on 16 vCPUs (AMD EPYC), summing to 11 min.", "r²SCAN+U single point with band energies, 3 runs (26 atoms, spin-polarised): from 31 s (12 k-points, bands at 15 k-points) to 2.5 min (64 k-points, bands at 90 k-points) on 16 vCPUs (AMD EPYC), summing to 5.5 min.", "r²SCAN+U+SOC single point with band energies (26 atoms, 12 k-points, bands at 15 k-points): 7.0 min on 16 vCPUs (AMD EPYC).", "r²SCAN+U+SOC single point with band energies (26 atoms, 12 k-points, with a search for the band edges over many further k-points): 2.6 h on 32 vCPUs (Intel Xeon).", "Together these used 103 vCPU-hours."]}}